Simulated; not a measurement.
{"fragment": "MoOF3", "formula": "MoOF3", "face": "Mo(110)", "about": "Part of a network of reactions for the thermal atomic layer deposition of Mo on itself. The slab was cut from the crystal at rev-vdW-DF2's lattice (a = 3.149 Å), and is 6.7 Å thick, with its lowest 50% of atoms held. In rev-vdW-DF2's tests of this slab with Cl, CO and an adatom, a finer k-mesh than the energies' moved an energy of adsorption by up to 0.03 eV (1.5%), a wider cell (where the site was the same) by 0.02 eV (0.8%), and more held layers by 0.02 eV (0.9%), where the percentages are of those energies' mean size. ", "method": "Plane-wave PAW DFT. rev-vdW-DF2 made the structures and vibrations, from starts that learned potentials proposed, and r²SCAN+rVV10, optB88-vdW and RPBE are single points on those structures. optB88-vdW is close kin to rev-vdW-DF2, so their agreement shows little, and RPBE has no dispersion, so it binds large fragments too weakly. A star marks what is adsorbed. Each fragment is alone in its cell on a clean face, where a film that grows is crowded and rough. Energies are electronic, with no zero-point energy unless they say so. The slab is Mo64, with its lowest 32 atoms held, in a cell of 1.12 nm² by 22.5 Å, with a dipole correction. Its k-mesh is 2×2 shifted for structures and 3×3 for energies, which are extrapolated from a Gaussian smearing of 0.2 eV. Each energy had a search for lower electronic states. rev-vdW-DF2's also tested for a magnet, and the other methods have spin only where it found one. Free molecules and solids were relaxed in rev-vdW-DF2 too, in cells and meshes of their own, and each method has one cutoff for them and the slab. Atoms count as bonded within 1.22 times the sum of their covalent radii plus 0.1 Å, and hollows of different stacking aren't told apart. Wavenumbers are with the slab held still, so by the reduced mass the stretch of a bond to one of its atoms is too low, by up to about half where that atom is much the lighter.", "search": "The learned potential PET-MAD relaxed 112 starts, which were made by docking it at random sites. It then tried 96 changes to the lowest. Another learned potential relaxed 144 more starts. DFT relaxed 5 of the proposed structures.", "known_errors": ["Against 9 binding energies of H, O and small molecules on Ru, Rh and Ir, derived from measurements, the mean absolute error was 0.33 eV (29% of the mean size) in rev-vdW-DF2, 0.49 (43%) in r²SCAN+rVV10, 0.33 (29%) in optB88-vdW and 0.29 (25%) in RPBE. In rev-vdW-DF2, all of them were too strong. RPBE's error is mostly that of NH₃ and two alkanes, which it binds too weakly or not at all. In rev-vdW-DF2, 7 differences between them of over 0.2 eV (0.61 on average) were 25% off, and 100% had the right sign. So rev-vdW-DF2 missed our pass mark (0.2 eV and 25%, with differences under 50% off and 85% right in sign). Trends between faces are barely tested. No measured case had a halogen, a precursor or a large ligand, or was on Mo or a compound.", "In all 26 whole reactions that were checked against tabulated enthalpies (of metal halides, carbonyls and RuO₄), all four methods put the way from the gaseous precursor to the film too far uphill, by a mean 1.6 to 1.9 eV a molecule (47% to 57% of the mean size). Their spread doesn't show this error, and how it's shared among the steps is unknown.", "A random 75 early fragments were searched again, about three times as hard and from another seed. In rev-vdW-DF2 that found a state over 0.1 eV lower (3% of a mean formation energy) in 6 of them, by at most 0.8 eV. The larger ones among them had had about 50 to 65 starts on PET-MAD, where later ones have 112."], "first_starts_that_became_something_else_on_PET-MAD": {"MoOF2* + F*": 14, "MoF3* + O*": 2, "MoF2* + F* + O*": 2, "MoOF* + 2 F*": 1}, "adsorption_energy_eV": {"reaction": "MoOF3(g) → MoOF3*", "unpaired_electrons_in_the_gas": 1, "rev-vdW-DF2": -4.23, "r²SCAN+rVV10": -4.56, "optB88-vdW": -4.27, "RPBE": -2.89, "range": "1.67 eV, 42% of their mean size (0.33 eV without RPBE)", "signs": "agree"}, "formation_energy_eV": {"reaction": "Mo(solid) + 3 HF(g) + H2O(g) → MoOF3* + 2.5 H2(g)", "rev-vdW-DF2": -4.16, "r²SCAN+rVV10": -4.53, "optB88-vdW": -4.57, "RPBE": -3.14, "range": "1.43 eV, 35% of their mean size (0.41 eV without RPBE)", "signs": "agree"}, "desorption": {"about": "Whole, by detailed balance with an ideal gas, assuming that every collision sticks with no barrier, on 15 sites a nm². It may react sooner. The adsorbate's atoms vibrate harmonically on a rigid slab, with imaginary modes and those under 50 cm⁻¹ raised to that, which understates the entropy of what is loosely bound.", "°C": [200, 300, 400], "rev-vdW-DF2_zero_point_change_on_adsorbing_eV": 0.04, "free_energy_of_adsorption_at_10_Pa_eV": {"rev-vdW-DF2": [-2.7, -2.39, -2.09], "r²SCAN+rVV10": [-3.03, -2.72, -2.42], "optB88-vdW": [-2.74, -2.43, -2.13], "RPBE": [-1.36, -1.05, -0.74]}, "log10_rate_constant_per_s": {"rev-vdW-DF2": [-25.0, -17.3, -11.9], "r²SCAN+rVV10": [-28.5, -20.2, -14.4], "optB88-vdW": [-25.4, -17.6, -12.2], "RPBE": [-10.7, -5.5, -1.9], "range": [17.8, 14.7, 12.5], "range_without_RPBE": [3.5, 2.9, 2.5]}}, "in_rev-vdW-DF2": {"bonded": "Mo to 4 Mo; F to 1 Mo (×2); O to 1 Mo", "bonds_to_the_slab_Å": {"Mo1–Mo(s)": [2.53, 2.86, 3.07, 3.07], "F3–Mo(s)": [2.16], "F4–Mo(s)": [2.17], "O5–Mo(s)": [1.97]}, "own_bonds_Å": {"Mo1–F2": 1.88, "Mo1–F3": 2.04, "Mo1–F4": 2.04, "Mo1–O5": 1.85}, "bader_charge_e": -1.3, "bader_charges_e": {"Mo1": 1.63, "F2": -0.61, "F3": -0.69, "F4": -0.69, "O5": -0.94}, "work_function_eV": {"clean": 4.84, "with_it": 5.34}, "d_band_centre_of_the_bonded_atoms_when_clean_eV": -0.21, "largest_move_of_a_slab_atom_Å": 0.14, "wavenumbers_cm-1": "71 85 109 112 158 203 212 250 295 301 424 440 470 615 664", "poses_and_their_eV_above_it_on_the_structures_mesh": [["Mo to 4 Mo; F to 1 Mo (×2); O to 1 Mo", 0.0], ["Mo to 4 Mo; F to 1 Mo (×3); O to 1 Mo", 0.11], ["Mo to 4 Mo; F to 1 Mo (×2); O to 3 Mo", 0.12], ["Mo to 3 Mo; F to 1 Mo (×2); O to 3 Mo", 0.21]], "structure_Å": "Mo1 0.00 0.00 2.17; F2 -0.77 -1.09 3.50; F3 1.74 -1.07 2.27; F4 -1.59 1.28 2.28; O5 1.06 1.50 2.04; Mo(s) -0.75 -1.05 -0.01; Mo(s) -1.70 1.53 0.13; Mo(s) 2.01 -1.09 0.13; Mo(s) 1.13 1.59 0.08"}, "run_times": ["a search for a fragment's poses with the learned potential PET-MAD (69 atoms): 295 s on 16 vCPUs (AMD EPYC).", "relaxations with a learned potential, and not DFT (69 atoms): 20 s on one shared H100.", "rev-vdW-DF2 relaxation of a slab, 6 runs (64 to 69 atoms): 29 to 196 s each on 16 vCPUs (AMD EPYC, Intel Xeon).", "rev-vdW-DF2 single point on a slab, with a search for lower electronic states, 3 runs (64 to 69 atoms): 19 to 341 s each on 16 vCPUs (AMD EPYC).", "r²SCAN+rVV10 single point on a slab, with a search for lower electronic states, 2 runs (64 to 69 atoms): 123 to 186 s each on 16 vCPUs (AMD EPYC).", "optB88-vdW single point on a slab, with a search for lower electronic states, 2 runs (64 to 69 atoms): 37 to 54 s each on 16 vCPUs (AMD EPYC).", "RPBE single point on a slab, with a search for lower electronic states, 2 runs (64 to 69 atoms): 32 to 57 s each on 16 vCPUs (AMD EPYC).", "rev-vdW-DF2 force constants of an adsorbate by finite differences in the DFT code (69 atoms): 480 s on 16 vCPUs (AMD EPYC)."]}